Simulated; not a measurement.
{"formula": "CrTi4N5", "space_group": "I4/mmm", "property": "band gap", "method": {"name": "HSE06, without phonons or spin–orbit coupling", "program": "dft", "known_error": "In our tests HSE06 left no gap in two magnets that are measured to have one of about 1 eV or more."}, "notes": ["The calculation keeps the crystal's symmetry, so it could miss a gap that needs orbitals or charges to order, or atoms to pair.", "The remaining notes are on the crystal's structure and ground state.", "r²SCAN can give a metal moments that are too large, or that the real one lacks, and can choose the wrong order."], "structure": {"cell": {"a": 2.986, "c": 21.026}, "sites": [["Cr", "2a", 0, 0, 0], ["Ti", "4e", 0, 0, 0.2008], ["Ti", "4e", 0, 0, 0.4016], ["N", "2b", 0, 0, 0.5], ["N", "4e", 0, 0, 0.0986], ["N", "4e", 0, 0, 0.3009]], "relaxed_in": "r²SCAN", "starting_structure": "a calculated one, made by putting other elements into a structure from the Materials Project or the Crystallography Open Database and relaxing it with the learned potential PET-OMat"}, "values": {"band_gap_eV": 0.0}, "ground_state": {"method": "r²SCAN", "program": "dft", "energy_above_hull_meV_per_atom": 16, "band_gap_eV": 0.0, "magnetic_order": "ferromagnetic"}, "notes_on_the_results": {"notes": ["Neither spin has a gap at the Fermi level in HSE06."]}, "run_times": {"this_property": ["HSE06 single point with band energies, 2 runs (10 atoms, 243 k-points, bands at 7 k-points, spin-polarised): 40 s to 1.9 min each on 16 vCPUs (AMD EPYC).", "PBEsol+U single point, 4 runs (10 atoms, 25 k-points, spin-polarised): 6 to 18 s each on 4 vCPUs (AMD EPYC), summing to 40 s.", "PBEsol+U search for the lowest filling of the orbitals (10 atoms, 25 k-points, spin-polarised, light settings): 2.3 min on 4 vCPUs (AMD EPYC).", "PBEsol+U single point, 2 runs (10 atoms, 25 k-points, spin-polarised): 5 to 8 s each on 4 vCPUs (AMD EPYC).", "Together these used 54 vCPU-minutes."]}}